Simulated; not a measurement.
{"formula": "Hf2N2Se", "space_group": "P6_3/mmc", "property": "effective masses", "method": {"name": "r²SCAN without spin–orbit coupling or phonons, as the bare bands' conductivity masses, averaged over each edge's carriers at 300 K", "program": "Our DFT code and BoltzTraP2 26.3.1", "known_error": "In our tests against HSE06 with spin–orbit coupling, r²SCAN's mean masses were 8% off for the electrons of 12 semiconductors and 13% off for the holes of nine, which were mostly too light."}, "notes": ["A carrier's mass is the harmonic mean over directions.", "The distance to the next band is the least at one k-point, among the states within 0.1 eV of the edge."], "values": {"electron_mass_mₑ": 0.44, "electron_masses_by_direction_mₑ": {"in the ab plane": 0.36, "along c": 0.72}, "electron_density_of_states_mass_mₑ": 0.72, "effective_density_of_conduction_states_at_300_K_per_cm3": 1.5e+19, "conduction_bottom_at": "K", "distance_to_the_next_conduction_band_eV": 0.43, "hole_mass_mₑ": 0.46, "hole_masses_by_direction_mₑ": {"in the ab plane": 0.63, "along c": 0.3}, "hole_density_of_states_mass_mₑ": 0.47, "effective_density_of_valence_states_at_300_K_per_cm3": 8.1e+18, "valence_top_at": "Γ", "distance_to_the_next_valence_band_eV": 0.14}, "structure": {"cell": {"a": 3.616, "c": 13.185}, "sites": [["Hf", "4f", "1/3", "2/3", 0.0981], ["N", "4f", "1/3", "2/3", 0.5659], ["Se", "2b", 0, 0, 0.25]], "relaxed_in": "r²SCAN", "starting_structure": "a calculated one from the Open Quantum Materials Database"}, "ground_state": {"method": "r²SCAN", "program": "our DFT code", "energy_above_hull_meV_per_atom": 0, "magnetic_order": "none"}, "notes_on_the_results": {"notes": ["The remaining notes are on the crystal's structure and ground state.", "An estimate puts this formula's other structure higher. It rests on a stored DFT result in VASP's r²SCAN+rVV10, shifted by a fit to the scale of our DFT code's r²SCAN. Only the shift depends on a structure that a learned potential relaxed.", "At its size, the gap in r²SCAN is typically 20 to 40% too narrow, by our tests, and can be under half the real one."]}, "run_times": {"this_property": ["Our DFT code, r²SCAN single point with band energies, 4 runs (10 atoms, 98 k-points): from 9 s (bands at 14 k-points) to 16 s (bands at 92 k-points) on 4 vCPUs (AMD EPYC), summing to 56 s.", "Our DFT code, r²SCAN single point with band energies, 2 runs (10 atoms, 98 k-points, bands at 320 k-points): 8 to 13 s each on 16 vCPUs (AMD EPYC).", "BoltzTraP2, band interpolation and Boltzmann transport (10 atoms, 7 bands, 221 irreducible k-points): 47 s on 4 vCPUs (AMD EPYC).", "Together these used 12 vCPU-minutes."]}}